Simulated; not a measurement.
{"formula": "PdInTiTe3", "space_group": "P2_1/m", "property": "plasma frequency and Fermi velocity", "method": {"name": "r²SCAN+rVV10", "program": "The DFT code and BoltzTraP2 26.3.1", "known_error": "In our tests on 28 metals, its plasma frequencies missed the measured ones by 13% in the median and were mostly too high, most of all in the magnets Fe and FeSn, at 1.7 and 2.6 times the measured."}, "notes": ["BoltzTraP2 interpolated the bands from 1357 irreducible k-points. The sums over the Fermi surface are at 300 K, without spin–orbit coupling. The plasma frequency is Drude's, unscreened. All electrons are taken to have one mean free path λ, which isn't calculated. Correlations that make electrons heavier are left out."], "values": {"plasma_frequency_eV": 2.02, "rms_fermi_velocity_1e5_m_per_s": 3.02, "resistivity_times_mean_free_path_1e-16_ohm_m2": 40.6, "lowest_plasma_frequency_eV": 0.98, "highest_plasma_frequency_eV": 3.05, "resistivity_times_mean_free_path_along_best_axis_1e-16_ohm_m2": 18.7, "resistivity_times_mean_free_path_along_worst_axis_1e-16_ohm_m2": 136}, "structure": {"cell": {"a": 8.334, "b": 3.861, "c": 10.237, "beta": 110.92}, "sites": [["Pd", "2e", 0.0846, 0.25, 0.1082], ["In", "2e", 0.2791, 0.25, 0.7866], ["Ti", "2e", 0.7169, 0.25, 0.679], ["Te", "2e", 0.0683, 0.25, 0.3606], ["Te", "2e", 0.5533, 0.25, 0.3795], ["Te", "2e", 0.7313, 0.25, 0.9502]], "relaxed_in": "r²SCAN+rVV10", "starting_structure": "a calculated one from the Alexandria database"}, "ground_state": {"method": "r²SCAN+rVV10", "program": "dft", "energy_above_hull_meV_per_atom": 104, "magnetic_order": "none"}, "notes_on_the_results": {"notes": ["The plasma frequency is 3.05 eV along b, 1.41 at 10° from c and 0.98 at 10° from the normal to the bc plane, with a root mean square of 2.02. On their own k-mesh, these sums have 0.44 states per eV and atom at the Fermi level.", "The resistivity times λ is 18.7 × 10⁻¹⁶ Ω m² along b, 76.4 at 7° from the normal to the ab plane and 136 at 7° from a, with a harmonic mean of 40.6."]}, "run_times": {"this_property": ["r²SCAN+rVV10 single point with band energies, 7 runs (12 atoms, 144 k-points): from 12 s (bands at 72 k-points) to 67 s (bands at 1,357 k-points) on 16 vCPUs, summing to 3.7 min.", "BoltzTraP2, band interpolation and Boltzmann transport, 4 runs (12 atoms, 6 bands): from 3 s (72 irreducible k-points) to 8 s (1,357 irreducible k-points) on 4 vCPUs (AMD EPYC), summing to 18 s.", "Together these used 60 vCPU-minutes."]}}